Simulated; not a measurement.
{"series": "exchange with a surface group, as the face changes (reaction: N₂H₄(g) + H* → N₂H₃* + H₂(g); crystal: AlN; cover of the other sites: none; other atom's group: H; at a surface Al atom)", "what_changes": "the face", "about": "These values are gathered from the members' own records, and the series may have further members that aren't given here. A pair of members is compared in the methods that have both. The methods disagree on it if two put it in opposite orders, each by more than any stated margin, and it's otherwise too close to tell if one is within that margin. Signs are counted likewise. A percentage is null where the mean size is within the margin. Agreement between methods doesn't show that they're right.", "quantities": [{"quantity": "the adsorption energy, in eV", "methods_and_checks": ["Plane-wave PAW DFT on slabs in VASP 6.6.1, with no zero-point terms. A learned potential proposed the structures, r²SCAN+rVV10 converged them, and any other method is a single point on those. This sort of step hasn't been checked against measurements. Where 17 of our saddles' energies from the gas were set against experiments, mostly for small molecules on silicon and metals, r²SCAN+rVV10 was off by 0.38 eV on average (70% of their mean size), and too low in 16. On the same structures the error was 0.30 eV (55%) in rev-vdW-DF2, 0.28 eV (51%) in RPBE. These checks, and any counts of repeated searches, are from calculations in our DFT code, another code. On our DFT code's structures for 81 cases, VASP's barriers and energies differed from that code's by a mean 0.016 eV in r²SCAN+rVV10 (1.4% of their mean size), by 0.009 eV or less in HSE06-D3(BJ) and RPBE (under 1%), and by 0.031 eV in rev-vdW-DF2 (3%). In the 38 quickest of 64 cases that were repeated whole, r²SCAN+rVV10's values differed by a median 0.013 eV (1%). But three of those searches ended with another path or site, and had values up to fourfold, or 1.5 eV, apart. RPBE has no dispersion term, so can put a state that dispersion binds, as it does a large adsorbed molecule, far too high. The methods' agreement is therefore also counted without it."], "members": [{"member": "(10-10)", "note": "Its own record lists a doubt. Its path starts with one bond already parted, for which no saddle was located. Its largest rise ends at a product far above its lowest.", "r²SCAN+rVV10": -2.83, "HSE06-D3(BJ)": -2.77, "rev-vdW-DF2": -2.68, "RPBE": -1.87}, {"member": "(11-20)", "note": "Its own record lists a doubt.", "r²SCAN+rVV10": -2.48, "HSE06-D3(BJ)": -2.42, "rev-vdW-DF2": -2.35, "RPBE": -1.46}], "agreement": {"margin": 0.03, "all methods but RPBE": {"on_each_member's_sign": {"agree": 2, "disagree": 0}, "on_each_pair's_order": {"agree": 1, "disagree": 0}}, "all methods": {"on_each_member's_sign": {"agree": 2, "disagree": 0}, "on_each_pair's_order": {"agree": 1, "disagree": 0}}, "HSE06-D3(BJ) against r²SCAN+rVV10": {"on_each_member's_sign": {"agree": 2, "disagree": 0}, "on_each_pair's_order": {"agree": 1, "disagree": 0}, "mean_difference": 0.06, "mean_absolute_difference_as_percent_of_the_mean_size": 2.3, "mean_absolute_difference_in_changes_between_members_as_percent_of_their_mean_size": 0.0}, "rev-vdW-DF2 against r²SCAN+rVV10": {"on_each_member's_sign": {"agree": 2, "disagree": 0}, "on_each_pair's_order": {"agree": 1, "disagree": 0}, "mean_difference": 0.14, "mean_absolute_difference_as_percent_of_the_mean_size": 5.3, "mean_absolute_difference_in_changes_between_members_as_percent_of_their_mean_size": 5.7}, "RPBE against r²SCAN+rVV10": {"on_each_member's_sign": {"agree": 2, "disagree": 0}, "on_each_pair's_order": {"agree": 1, "disagree": 0}, "mean_difference": 0.99, "mean_absolute_difference_as_percent_of_the_mean_size": 37.3, "mean_absolute_difference_in_changes_between_members_as_percent_of_their_mean_size": 17.1}}}, {"quantity": "the reaction energy, in eV", "methods_and_checks": ["Plane-wave PAW DFT on slabs in VASP 6.6.1, with no zero-point terms. A learned potential proposed the structures, r²SCAN+rVV10 converged them, and any other method is a single point on those. This sort of step hasn't been checked against measurements. Where 17 of our saddles' energies from the gas were set against experiments, mostly for small molecules on silicon and metals, r²SCAN+rVV10 was off by 0.38 eV on average (70% of their mean size), and too low in 16. On the same structures the error was 0.30 eV (55%) in rev-vdW-DF2, 0.28 eV (51%) in RPBE. These checks, and any counts of repeated searches, are from calculations in our DFT code, another code. On our DFT code's structures for 81 cases, VASP's barriers and energies differed from that code's by a mean 0.016 eV in r²SCAN+rVV10 (1.4% of their mean size), by 0.009 eV or less in HSE06-D3(BJ) and RPBE (under 1%), and by 0.031 eV in rev-vdW-DF2 (3%). In the 38 quickest of 64 cases that were repeated whole, r²SCAN+rVV10's values differed by a median 0.013 eV (1%). But three of those searches ended with another path or site, and had values up to fourfold, or 1.5 eV, apart. RPBE has no dispersion term, so can put a state that dispersion binds, as it does a large adsorbed molecule, far too high. The methods' agreement is therefore also counted without it."], "members": [{"member": "(10-10)", "note": "Its own record lists a doubt. Its largest rise ends at a product far above its lowest.", "r²SCAN+rVV10": -2.04, "HSE06-D3(BJ)": -1.91, "rev-vdW-DF2": -1.94, "RPBE": -1.39}, {"member": "(11-20)", "note": "Its own record lists a doubt.", "r²SCAN+rVV10": -1.65, "HSE06-D3(BJ)": -1.51, "rev-vdW-DF2": -1.6, "RPBE": -0.92}], "agreement": {"margin": 0.03, "all methods but RPBE": {"on_each_member's_sign": {"agree": 2, "disagree": 0}, "on_each_pair's_order": {"agree": 1, "disagree": 0}}, "all methods": {"on_each_member's_sign": {"agree": 2, "disagree": 0}, "on_each_pair's_order": {"agree": 1, "disagree": 0}}, "HSE06-D3(BJ) against r²SCAN+rVV10": {"on_each_member's_sign": {"agree": 2, "disagree": 0}, "on_each_pair's_order": {"agree": 1, "disagree": 0}, "mean_difference": 0.135, "mean_absolute_difference_as_percent_of_the_mean_size": 7.3, "mean_absolute_difference_in_changes_between_members_as_percent_of_their_mean_size": 2.6}, "rev-vdW-DF2 against r²SCAN+rVV10": {"on_each_member's_sign": {"agree": 2, "disagree": 0}, "on_each_pair's_order": {"agree": 1, "disagree": 0}, "mean_difference": 0.075, "mean_absolute_difference_as_percent_of_the_mean_size": 4.1, "mean_absolute_difference_in_changes_between_members_as_percent_of_their_mean_size": 12.8}, "RPBE against r²SCAN+rVV10": {"on_each_member's_sign": {"agree": 2, "disagree": 0}, "on_each_pair's_order": {"agree": 1, "disagree": 0}, "mean_difference": 0.69, "mean_absolute_difference_as_percent_of_the_mean_size": 37.4, "mean_absolute_difference_in_changes_between_members_as_percent_of_their_mean_size": 20.5}}}]}